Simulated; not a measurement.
{"formula": "LaInGeS4", "space_group": "P2_1", "property": "spin–orbit splittings at the band edges", "method": {"name": "r²SCAN with spin–orbit coupling", "program": "dft", "known_error": "In our tests on 11 semiconductors with no atom heavier than tellurium, r²SCAN's split-off energies were typically 5% under the measured ones (in Carrier and Wei, arXiv:cond-mat/0403409), while its gaps are usually too narrow, and its spin splittings have had only one test against measurement (Sakano et al., arXiv:1205.3005)."}, "notes": ["The bands, and so the gap, were made self-consistent with spin–orbit coupling, with no atom moved.", "Coordinates of k are in the reciprocal axes of the conventional cell.", "The remaining notes are on the crystal's structure and ground state.", "The gap in r²SCAN+rVV10 is typically 20 to 30% too narrow, by our tests."], "caution": "The crystal's structure or ground state is in some doubt; see the notes after the results.", "structure": {"cell": {"a": 6.658, "b": 6.712, "c": 8.517, "beta": 107.42}, "sites": [["La", "2a", 0.2355, 0, 0.0554], ["In", "2a", 0.2801, 0.0933, 0.5676], ["Ge", "2a", 0.2111, 0.5316, 0.8064], ["S", "2a", 0.0244, 0.2744, 0.2364], ["S", "2a", 0.0147, 0.2599, 0.7778], ["S", "2a", 0.4046, 0.5675, 0.0688], ["S", "2a", 0.4103, 0.5181, 0.6423]], "relaxed_in": "r²SCAN+rVV10", "starting_structure": "a calculated one from the Open Quantum Materials Database"}, "values": {"r²SCAN_gap_without_the_coupling_eV": 1.74, "r²SCAN_gap_with_the_coupling_eV": 1.73, "valence_top_at": "near k = (0, 0.31, 0.5)", "conduction_bottom_at": "zone-boundary point k = (0.5, 0, −0.5)", "valence_spin_splitting_meV": 0, "conduction_spin_splitting_meV": 0, "conduction_spin_splitting_coefficient_α_eV_Å": "under 0.05"}, "ground_state": {"method": "r²SCAN+rVV10", "program": "dft", "energy_above_hull_meV_per_atom": 126, "magnetic_order": "none"}, "notes_on_the_results": {"notes": ["Without the coupling, neither edge is a threefold level that lies clear of the other bands, so no split-off energy is given.", "Spins at the valence edge: the band's two branches lie within 1 meV of each other. The edge lies 0.176 Å⁻¹ from the zone-boundary point k = (0, 0.5, 0.5), where time reversal makes them meet, and 116 meV higher than the band there. That is more than the splitting, so the edge has been moved by something else, and no linear coefficient describes it.", "Spins at the conduction edge: the band's two branches lie within 1 meV of each other. Near the zone-boundary point k = (0.5, 0, −0.5) they have no splitting that is linear in k, or one with a coefficient under 0.05 eV Å. The fit gives about 0.020, which is too small to be resolved here.", "The remaining notes are on the crystal's structure and ground state.", "The crystal's relaxation moved far from the starting structure."]}, "run_times": {"this_property": ["r²SCAN single point (14 atoms, 24 k-points): 12 s on 4 vCPUs (AMD EPYC).", "r²SCAN single point (14 atoms, 120 k-points): 12 s on 16 vCPUs (AMD EPYC).", "r²SCAN single point with band energies, 2 runs (14 atoms, 24 k-points): 17 s (bands at 74 k-points) and 19 s (bands at 85 k-points) on 16 vCPUs (AMD EPYC).", "r²SCAN+SOC single point with band energies (14 atoms, 24 k-points, with a search for the band edges over many further k-points): 66 s on 16 vCPUs (AMD EPYC).", "Together these used 31 vCPU-minutes."]}}